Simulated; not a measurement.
{"series": "A free film of a compound in the phase antipolar orthorhombic (Pbca) with (010) faces, 6 layers of cations thick, at its crystal's own lattice, with 5 × (H2O taken up) on each face of the cell", "what_changes": "the compound", "about": "These values are gathered from the members' own records, and the series may have further members that aren't given here. A pair of members is compared in the methods that have both. The methods disagree on it if two put it in opposite orders, each by more than any stated margin, and it's otherwise too close to tell if one is within that margin. Signs are counted likewise. A percentage is null where the mean size is within the margin. Agreement between methods doesn't show that they're right.", "quantities": [{"quantity": "the mean surface energy of its two faces, against free H2O at 0 K, in J/m²", "methods_and_checks": ["Single points, in VASP unless another code is named, on r²SCAN+rVV10 structures that the learned potential PET-MAD searched, at 0 K with static nuclei. One-shot HSE06 is HSE06's energy and levels on r²SCAN+rVV10's orbitals, without self-consistency. r²SCAN+rVV10's adsorption energies of water, with no vibrations, against 10 heats measured on oxides' powders: 39% off on average (our mark is 25%), and 10 are too large in size; the changes between them are 59% off (mark 50%), and 26 of 33 go the right way. This missed our marks. r²SCAN+rVV10's adsorption energies of water and ammonia, with no vibrations, against 6 from thermal desorption off single faces of TiO2 and MgO: 24% off on average (our mark is 25%), and 5 are too large in size; the changes between them are 40% off (mark 50%), and 6 of 6 go the right way. This met our marks. r²SCAN+rVV10's surface energies with water, against 7 measured on powders: 62% off on average (our mark is 25%), and 0 are too large in size; the changes between them are 92% off (mark 50%), and 13 of 17 go the right way. This missed our marks. A search with twice the effort, from another seed, found a lower form, by over 0.02 J/m², in 3 of 34 films with an ending or moved ions that keep their phase. The largest gain was 0.09 J/m², or 8% of their mean surface energy. The records give the forms so found, but a film with no such start may have missed as much."], "members": [{"member": "HfO2", "note": "The bare film that its change counts from is only metastable, 0.07 J/m² over one that has left the phase, in r²SCAN+rVV10. Some of its molecules are on no cation, and its levels depend on how those are turned, so they aren't compared.", "r²SCAN+rVV10": -0.284, "r²SCAN": -0.299, "PBEsol": -0.321, "LDA": -0.724, "one-shot HSE06": -0.136}, {"member": "ZrO2", "note": "The bare film that its change counts from is only metastable, 0.05 J/m² over one that has left the phase, in r²SCAN+rVV10. Some of its molecules are on no cation, and its levels depend on how those are turned, so they aren't compared.", "r²SCAN+rVV10": -0.274, "r²SCAN": -0.279, "PBEsol": -0.306, "LDA": -0.705, "one-shot HSE06": -0.118}, {"member": "Hf0.5Zr0.5O2", "note": "The bare film that its change counts from is only metastable, 0.06 J/m² over one that has left the phase, in r²SCAN+rVV10. Some of its molecules are on no cation, and its levels depend on how those are turned, so they aren't compared.", "r²SCAN+rVV10": -0.276, "r²SCAN": -0.287, "PBEsol": -0.307, "LDA": -0.702, "one-shot HSE06": -0.128}], "agreement": {"margin": 0.02, "all methods": {"on_each_member's_sign": {"agree": 3, "disagree": 0}, "on_each_pair's_order": {"agree": 0, "disagree": 0, "too_close_to_tell": 3}}, "r²SCAN against r²SCAN+rVV10": {"on_each_member's_sign": {"agree": 3, "disagree": 0}, "on_each_pair's_order": {"agree": 0, "disagree": 0, "too_close_to_tell": 3}, "mean_difference": -0.0103, "mean_absolute_difference_as_percent_of_the_mean_size": 3.7, "mean_absolute_difference_in_changes_between_members_as_percent_of_their_mean_size": null}, "PBEsol against r²SCAN+rVV10": {"on_each_member's_sign": {"agree": 3, "disagree": 0}, "on_each_pair's_order": {"agree": 0, "disagree": 0, "too_close_to_tell": 3}, "mean_difference": -0.0333, "mean_absolute_difference_as_percent_of_the_mean_size": 12.0, "mean_absolute_difference_in_changes_between_members_as_percent_of_their_mean_size": null}, "LDA against r²SCAN+rVV10": {"on_each_member's_sign": {"agree": 3, "disagree": 0}, "on_each_pair's_order": {"agree": 0, "disagree": 0, "too_close_to_tell": 3}, "mean_difference": -0.432, "mean_absolute_difference_as_percent_of_the_mean_size": 155.5, "mean_absolute_difference_in_changes_between_members_as_percent_of_their_mean_size": null}, "one-shot HSE06 against r²SCAN+rVV10": {"on_each_member's_sign": {"agree": 3, "disagree": 0}, "on_each_pair's_order": {"agree": 0, "disagree": 0, "too_close_to_tell": 3}, "mean_difference": 0.151, "mean_absolute_difference_as_percent_of_the_mean_size": 54.2, "mean_absolute_difference_in_changes_between_members_as_percent_of_their_mean_size": null}}}, {"quantity": "the film's energy over the compound's usual crystal, against free H2O at 0 K, in meV per cation", "methods_and_checks": ["Single points, in VASP unless another code is named, on r²SCAN+rVV10 structures that the learned potential PET-MAD searched, at 0 K with static nuclei. One-shot HSE06 is HSE06's energy and levels on r²SCAN+rVV10's orbitals, without self-consistency. r²SCAN+rVV10's adsorption energies of water, with no vibrations, against 10 heats measured on oxides' powders: 39% off on average (our mark is 25%), and 10 are too large in size; the changes between them are 59% off (mark 50%), and 26 of 33 go the right way. This missed our marks. r²SCAN+rVV10's adsorption energies of water and ammonia, with no vibrations, against 6 from thermal desorption off single faces of TiO2 and MgO: 24% off on average (our mark is 25%), and 5 are too large in size; the changes between them are 40% off (mark 50%), and 6 of 6 go the right way. This met our marks. r²SCAN+rVV10's surface energies with water, against 7 measured on powders: 62% off on average (our mark is 25%), and 0 are too large in size; the changes between them are 92% off (mark 50%), and 13 of 17 go the right way. This missed our marks. A search with twice the effort, from another seed, found a lower form, by over 0.02 J/m², in 3 of 34 films with an ending or moved ions that keep their phase. The largest gain was 0.09 J/m², or 8% of their mean surface energy. The records give the forms so found, but a film with no such start may have missed as much."], "members": [{"member": "HfO2", "note": "The bare film that its change counts from is only metastable, 0.07 J/m² over one that has left the phase, in r²SCAN+rVV10. Some of its molecules are on no cation, and its levels depend on how those are turned, so they aren't compared.", "r²SCAN+rVV10": -50.4, "r²SCAN": -34.1, "PBEsol": -41.7, "LDA": -160.4, "one-shot HSE06": 21.3}, {"member": "ZrO2", "note": "The bare film that its change counts from is only metastable, 0.05 J/m² over one that has left the phase, in r²SCAN+rVV10. Some of its molecules are on no cation, and its levels depend on how those are turned, so they aren't compared.", "r²SCAN+rVV10": -51.8, "r²SCAN": -34.5, "PBEsol": -40.3, "LDA": -161.3, "one-shot HSE06": 23.0}, {"member": "Hf0.5Zr0.5O2", "note": "The bare film that its change counts from is only metastable, 0.06 J/m² over one that has left the phase, in r²SCAN+rVV10. Some of its molecules are on no cation, and its levels depend on how those are turned, so they aren't compared.", "r²SCAN+rVV10": -51.3, "r²SCAN": -34.9, "PBEsol": -40.2, "LDA": -158.4, "one-shot HSE06": 21.0}], "agreement": {"margin": 3.0, "all methods": {"on_each_member's_sign": {"agree": 0, "disagree": 3}, "on_each_pair's_order": {"agree": 0, "disagree": 0, "too_close_to_tell": 3}}, "r²SCAN against r²SCAN+rVV10": {"on_each_member's_sign": {"agree": 3, "disagree": 0}, "on_each_pair's_order": {"agree": 0, "disagree": 0, "too_close_to_tell": 3}, "mean_difference": 16.7, "mean_absolute_difference_as_percent_of_the_mean_size": 32.6, "mean_absolute_difference_in_changes_between_members_as_percent_of_their_mean_size": null}, "PBEsol against r²SCAN+rVV10": {"on_each_member's_sign": {"agree": 3, "disagree": 0}, "on_each_pair's_order": {"agree": 0, "disagree": 0, "too_close_to_tell": 3}, "mean_difference": 10.4, "mean_absolute_difference_as_percent_of_the_mean_size": 20.4, "mean_absolute_difference_in_changes_between_members_as_percent_of_their_mean_size": null}, "LDA against r²SCAN+rVV10": {"on_each_member's_sign": {"agree": 3, "disagree": 0}, "on_each_pair's_order": {"agree": 0, "disagree": 0, "too_close_to_tell": 3}, "mean_difference": -109.0, "mean_absolute_difference_as_percent_of_the_mean_size": 212.8, "mean_absolute_difference_in_changes_between_members_as_percent_of_their_mean_size": null}, "one-shot HSE06 against r²SCAN+rVV10": {"on_each_member's_sign": {"agree": 0, "disagree": 3}, "on_each_pair's_order": {"agree": 0, "disagree": 0, "too_close_to_tell": 3}, "mean_difference": 72.9, "mean_absolute_difference_as_percent_of_the_mean_size": 142.5, "mean_absolute_difference_in_changes_between_members_as_percent_of_their_mean_size": null}}}, {"quantity": "the energy of the change from the bare film, against free H2O at 0 K, in eV for each (H2O taken up)", "methods_and_checks": ["Single points, in VASP unless another code is named, on r²SCAN+rVV10 structures that the learned potential PET-MAD searched, at 0 K with static nuclei. One-shot HSE06 is HSE06's energy and levels on r²SCAN+rVV10's orbitals, without self-consistency. r²SCAN+rVV10's adsorption energies of water, with no vibrations, against 10 heats measured on oxides' powders: 39% off on average (our mark is 25%), and 10 are too large in size; the changes between them are 59% off (mark 50%), and 26 of 33 go the right way. This missed our marks. r²SCAN+rVV10's adsorption energies of water and ammonia, with no vibrations, against 6 from thermal desorption off single faces of TiO2 and MgO: 24% off on average (our mark is 25%), and 5 are too large in size; the changes between them are 40% off (mark 50%), and 6 of 6 go the right way. This met our marks. r²SCAN+rVV10's surface energies with water, against 7 measured on powders: 62% off on average (our mark is 25%), and 0 are too large in size; the changes between them are 92% off (mark 50%), and 13 of 17 go the right way. This missed our marks. A search with twice the effort, from another seed, found a lower form, by over 0.02 J/m², in 3 of 34 films with an ending or moved ions that keep their phase. The largest gain was 0.09 J/m², or 8% of their mean surface energy. The records give the forms so found, but a film with no such start may have missed as much."], "members": [{"member": "HfO2", "note": "The bare film that its change counts from is only metastable, 0.07 J/m² over one that has left the phase, in r²SCAN+rVV10. Some of its molecules are on no cation, and its levels depend on how those are turned, so they aren't compared.", "r²SCAN+rVV10": -1.577, "r²SCAN": -1.413, "PBEsol": -1.34, "LDA": -1.732, "one-shot HSE06": -1.191}, {"member": "ZrO2", "note": "The bare film that its change counts from is only metastable, 0.05 J/m² over one that has left the phase, in r²SCAN+rVV10. Some of its molecules are on no cation, and its levels depend on how those are turned, so they aren't compared.", "r²SCAN+rVV10": -1.437, "r²SCAN": -1.278, "PBEsol": -1.202, "LDA": -1.6, "one-shot HSE06": -1.063}, {"member": "Hf0.5Zr0.5O2", "note": "The bare film that its change counts from is only metastable, 0.06 J/m² over one that has left the phase, in r²SCAN+rVV10. Some of its molecules are on no cation, and its levels depend on how those are turned, so they aren't compared.", "r²SCAN+rVV10": -1.499, "r²SCAN": -1.338, "PBEsol": -1.27, "LDA": -1.668, "one-shot HSE06": -1.132}], "agreement": {"margin": 0.03, "all methods": {"on_each_member's_sign": {"agree": 3, "disagree": 0}, "on_each_pair's_order": {"agree": 3, "disagree": 0}}, "r²SCAN against r²SCAN+rVV10": {"on_each_member's_sign": {"agree": 3, "disagree": 0}, "on_each_pair's_order": {"agree": 3, "disagree": 0}, "mean_difference": 0.161, "mean_absolute_difference_as_percent_of_the_mean_size": 10.7, "mean_absolute_difference_in_changes_between_members_as_percent_of_their_mean_size": 3.6}, "PBEsol against r²SCAN+rVV10": {"on_each_member's_sign": {"agree": 3, "disagree": 0}, "on_each_pair's_order": {"agree": 3, "disagree": 0}, "mean_difference": 0.234, "mean_absolute_difference_as_percent_of_the_mean_size": 15.5, "mean_absolute_difference_in_changes_between_members_as_percent_of_their_mean_size": 5.7}, "LDA against r²SCAN+rVV10": {"on_each_member's_sign": {"agree": 3, "disagree": 0}, "on_each_pair's_order": {"agree": 3, "disagree": 0}, "mean_difference": -0.162, "mean_absolute_difference_as_percent_of_the_mean_size": 10.8, "mean_absolute_difference_in_changes_between_members_as_percent_of_their_mean_size": 10.0}, "one-shot HSE06 against r²SCAN+rVV10": {"on_each_member's_sign": {"agree": 3, "disagree": 0}, "on_each_pair's_order": {"agree": 3, "disagree": 0}, "mean_difference": 0.376, "mean_absolute_difference_as_percent_of_the_mean_size": 25.0, "mean_absolute_difference_in_changes_between_members_as_percent_of_their_mean_size": 13.6}}}, {"quantity": "the mean surface stress, in N/m", "methods_and_checks": ["Single points, in VASP unless another code is named, on r²SCAN+rVV10 structures that the learned potential PET-MAD searched, at 0 K with static nuclei. One-shot HSE06 is HSE06's energy and levels on r²SCAN+rVV10's orbitals, without self-consistency. It hasn't been checked against measurements. A search with twice the effort, from another seed, found a lower form, by over 0.02 J/m², in 3 of 34 films with an ending or moved ions that keep their phase. The largest gain was 0.09 J/m², or 8% of their mean surface energy. The records give the forms so found, but a film with no such start may have missed as much."], "members": [{"member": "HfO2", "note": "The bare film that its change counts from is only metastable, 0.07 J/m² over one that has left the phase, in r²SCAN+rVV10. Some of its molecules are on no cation, and its levels depend on how those are turned, so they aren't compared.", "r²SCAN+rVV10": -1.31}, {"member": "ZrO2", "note": "The bare film that its change counts from is only metastable, 0.05 J/m² over one that has left the phase, in r²SCAN+rVV10. Some of its molecules are on no cation, and its levels depend on how those are turned, so they aren't compared.", "r²SCAN+rVV10": -1.23}, {"member": "Hf0.5Zr0.5O2", "note": "The bare film that its change counts from is only metastable, 0.06 J/m² over one that has left the phase, in r²SCAN+rVV10. Some of its molecules are on no cation, and its levels depend on how those are turned, so they aren't compared.", "r²SCAN+rVV10": -1.2}]}]}